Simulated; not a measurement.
{"formula": "MnH2Se2O8", "space_group": "P2_1/c", "property": "relaxed structure and formation energy", "method": {"name": "r²SCAN+U (U = 1.7 eV on Mn)", "program": "dft", "known_error": "On oxides and halides with a U in our tests, it missed measured formation enthalpies by 0.03 eV per atom and volumes by 1% on average. Its competing phases and elements may have used any of our builds. Put on one zero, their energies agreed within 0.13 meV per atom in nine of ten, but about one magnetic run in fifty ended in another state."}, "notes": ["The hull is built from a list of measured and predicted phases of these elements, in the same method. Most of those were relaxed by a learned potential and then loosely by DFT, which in a few left the potential's cell as it was.", "The energies of the metals with a U, and of O₂, F₂ and Cl₂, each have a shift that is fitted to measured formation enthalpies.", "A label such as H1 counts that element's sites, in the structure's order.", "The formation energy is relative to Mn's fitted energy, H₂ molecules, trigonal Se and O₂'s fitted energy.", "Our list of phases has no other structure of this formula, so none was compared.", "Its gap is called direct or indirect in the zone of the magnetic cell, which is twice as large as the crystal's primitive cell and folds its bands.", "In our tests on oxides of divalent Mn or Ni, the gap in r²SCAN with a U was mostly too narrow, by up to 1.8 eV.", "r²SCAN+U can choose the wrong magnetic order, or give one to a crystal that really has none."], "structure": {"cell": {"a": 6.894, "b": 10.453, "c": 9.908, "beta": 109.96}, "sites": [["Mn", "4e", 0.1342, 0.0278, 0.3031], ["H", "4e", 0.3, 0.037, 0.8989], ["H", "4e", 0.3104, 0.7124, 0.6938], ["Se", "4e", 0.1301, 0.1805, 0.9863], ["Se", "4e", 0.3411, 0.581, 0.1477], ["O", "4e", 0.0722, 0.6325, 0.6496], ["O", "4e", 0.0941, 0.1679, 0.1389], ["O", "4e", 0.1974, 0.6029, 0.9809], ["O", "4e", 0.1997, 0.5263, 0.2399], ["O", "4e", 0.2046, 0.177, 0.4608], ["O", "4e", 0.3267, 0.0757, 0.9963], ["O", "4e", 0.4311, 0.7294, 0.2158], ["O", "4e", 0.4518, 0.5029, 0.8226]], "relaxed_in": "r²SCAN+U (U = 1.7 eV on Mn)", "before_relaxation": {"source": "a measured one from the Crystallography Open Database", "space_group": "P2_1/c", "cell": {"a": 6.873, "b": 10.4, "c": 9.879, "beta": 109.91}, "sites": [["Mn", "4e", 0.1339, 0.0283, 0.304], ["H", "4e", 0.31, 0.058, 0.92], ["H", "4e", 0.34, 0.736, 0.72], ["Se", "4e", 0.1313, 0.1801, 0.9855], ["Se", "4e", 0.3431, 0.5831, 0.1484], ["O", "4e", 0.0698, 0.6343, 0.6517], ["O", "4e", 0.0931, 0.1662, 0.1375], ["O", "4e", 0.2013, 0.605, 0.9818], ["O", "4e", 0.2021, 0.5305, 0.2409], ["O", "4e", 0.2053, 0.1767, 0.4617], ["O", "4e", 0.3292, 0.0767, 0.9965], ["O", "4e", 0.4366, 0.7297, 0.2166], ["O", "4e", 0.4526, 0.5024, 0.8216]]}}, "values": {"formation_energy_eV_per_atom": -1.062, "energy_above_hull_meV_per_atom": 30, "band_gap_eV": 2.8, "gap_is_direct": false, "least_direct_gap_eV": 2.81, "density_g_per_cm3": 3.39, "volume_Å3_per_atom": 12.91, "magnetic_order": "antiferromagnetic", "kind_of_order_is_decided_in_this_method": true, "net_moment_μB_per_formula_unit": 0.0, "dimensions_of_bonding": 3, "is_polar": false, "nearest_neighbours_Å": {"H–O": 0.99, "Se–O": 1.61, "Mn–O": 2.14}, "neighbours": {"Mn": "6 O at 2.14 to 2.20 Å [MnO₆ octahedron, angles 84 to 96°]", "H1": "1 O at 1.00 Å, facing 1 O at 1.63 Å (O–H···O 166°)", "H2": "1 O at 0.99 Å, facing 1 O at 1.76 Å (O–H···O 171°)", "Se1 and Se2": "4 O at 1.61 to 1.72 Å [SeO₄ tetrahedron, angles 104 to 117°]", "O1, O2, O3, O5 and O8": "1 Se at 1.61 to 1.65 Å and 1 Mn at 2.14 to 2.20 Å (Se–O–Mn 129 to 141°)", "O4": "1 H at 1.63 Å (bonded to another atom), 1 Se at 1.65 Å and 1 Mn at 2.19 Å (Se–O–Mn 132°)", "O6 and O7": "1 H at 0.99 to 1.00 Å and 1 Se at 1.72 Å"}, "lowest_mixture_of_other_formulas": [{"formula": "Mn(SeO3)2", "space_group": "P2_1/c", "share_of_atoms": 0.654, "formation_energy_eV_per_atom": -1.211, "structure_is_from": "the Materials Project"}, {"formula": "(H3O)(H5O2)(SeO4)·5H2O", "space_group": "Cc", "share_of_atoms": 0.265, "formation_energy_eV_per_atom": -1.045, "structure_is_by_analogy": true}, {"formula": "O2", "share_of_atoms": 0.068}, {"formula": "MnO2", "space_group": "P4_2/mnm", "share_of_atoms": 0.013, "formation_energy_eV_per_atom": -1.836, "structure_is_from": "the Materials Project"}], "energy_above_that_mixture_meV_per_atom": 30}, "measured": ["Measured at an unlisted temperature: a = 6.873 Å, b = 10.400 Å, c = 9.879 Å and β = 109.91° (Morosov et al., Zeitschrift für anorganische und allgemeine Chemie 624, 135, 1998; COD 1541258). The relaxed volume is 1.1% larger. In the measured cell, the relaxed fractional coordinates put every atom but H within 0.05 Å of its measured place, and every H within 0.37 Å. A measured place of H is often rough, above all where it was found with X-rays, which hardly see H and put it too near the atom that it is bonded to.", "Measured: volume 12.77 Å³/atom (diffraction)."], "notes_on_the_results": {"notes": ["DFT reaches this structure both by itself and after a learned potential has taken the relaxation's first steps. No distortion of lower symmetry was looked for, except any that an order of spins or orbitals brings, so the crystal may be unstable against one.", "Through its 6 O, Mn shares corners with 6 Se. Through its 4 O, each Se shares corners with 3 Mn.", "The relaxed crystal is itself among the listed phases, one from the Materials Project, and the Materials Project or the COD lists a sample in its space group.", "Occupations of the d shells' natural orbitals, out of 1 for each spin, with U = 1.7 eV on Mn: Mn, majority 1.00 × 2, 0.99, 0.98 × 2 and minority 0.08, 0.07, 0.03, 0.02 × 2."]}, "run_times": {"relaxation_and_ground_state": ["The learned potential PET-OMat, first guess at the structure, which DFT may not use (52 atoms): 16 s on 4 vCPUs (AMD EPYC).", "r²SCAN+U single point, 21 runs (spin-polarised): from 15 s (52 atoms, 20 k-points, light settings) to 78 s (104 atoms, 30 k-points) on 16 vCPUs (AMD EPYC), summing to 10 min.", "r²SCAN+U relaxation, 2 runs (52 atoms, spin-polarised): 41 s (12 k-points, 10 steps) and 50 s (20 k-points, 9 steps) on 16 vCPUs (AMD EPYC).", "r²SCAN+U single point with band energies, 2 runs (104 atoms, 30 k-points, spin-polarised): 2.6 min (bands at 20 k-points) and 4.7 min (bands at 57 k-points) on 16 vCPUs (AMD EPYC).", "Together these used 5.0 vCPU-hours."]}}